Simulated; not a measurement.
{"formula": "SnSeS", "space_group": "P3m1", "property": "point defect", "of": {"defect": "interstitial S"}, "method": {"name": "r²SCAN+rVV10 supercell at one k-point, searched from several starting structures in PBEsol, corrected for its size, and set against HSE06's band edges", "program": "VASP 6.6.1, with our DFT code for the band edges and the permittivity, and pydefect 0.10.1 for the correction"}, "notes": ["Charges from +4 to −2 were calculated, in a supercell of 54 atoms whose images lie 11.2 Å apart. There, at one mean-value k-point, away from Γ, VASP relaxed 22 defect structures with PBEsol, and then, with r²SCAN+rVV10, the best at each charge that the defect held. A relaxation stops, often at its first step in the second functional, once it is predicted to gain under 4 meV more in the first or 8 meV in the second, and that gain is counted. One that runs out of steps may have up to 50 meV left. The size correction (after Kumagai and Oba) uses a static permittivity of 6.7 to 19.0 by axis.", "Each charge's spin was chosen at a k-point that splits degenerate levels, and in PBEsol unless another came close there, so a higher one may be the true one. Only its likeliest places were calculated, so a lower one may have been missed. Only the nearest neighbours are listed, so longer bonds may be left out.", "The remaining notes are on the crystal's structure and ground state.", "The gap in r²SCAN+rVV10 is typically 20 to 30% too narrow, by our tests.", "With spin–orbit coupling a gap in r²SCAN+rVV10 is usually too narrow, so it needn't be nearer the real one than the gap without."], "caution": "Some of these results are doubtful; see the notes after them.", "values": {"host_band_gap_eV": 1.62, "stable_charges": [2, 0], "further_charges_may_be_stable": true, "transition_levels": [{"charges": "+2/0", "above_valence_band_eV": 0.57, "below_conduction_band_eV": 1.05}], "formation_energy_with_fermi_level_at_valence_band_top_eV": {"+2": -0.19, "+1": 0.55, "0": 0.96}, "formation_energy_with_fermi_level_in_mid_gap_eV": 0.96, "growth_for_these_energies": {"favours_the_defect": "most", "chemical_potentials_from_elements_at_0_K_eV": {"S": -0.12}, "in_equilibrium_with": ["the phases into which the crystal would decompose, in its place", "elemental Se", "solid SnS₂ from the Materials Project", "solid SnSe₂ from the Materials Project"]}, "opposite_growth": {"chemical_potentials_from_elements_at_0_K_eV": {"S": -0.49}, "in_equilibrium_with": ["the phases into which the crystal would decompose, in its place", "solid SnS₂ from the Materials Project", "solid SnSe₂ from the Materials Project", "solid SnSe from the Materials Project"], "adds_to_formation_energy_eV": 0.37}}, "structure": {"cell": {"a": 3.744, "c": 6.097}, "sites": [["Sn", "1a", 0, 0, 0], ["Se", "1b", "1/3", "2/3", 0.2611], ["S", "1c", "2/3", "1/3", 0.7624]], "relaxed_in": "r²SCAN+rVV10", "starting_structure": "a calculated one from the Materials Project"}, "ground_state": {"method": "r²SCAN+rVV10", "program": "our DFT code", "energy_above_hull_meV_per_atom": 14, "magnetic_order": "none"}, "notes_on_the_results": {"notes": ["Aligned by the mean electrostatic potential, HSE06's valence-band top lies 0.24 eV below r²SCAN+rVV10's, and its conduction-band bottom 0.18 eV above r²SCAN+rVV10's, whose gap is 1.20 eV with the supercell's settings. These values leave out spin–orbit coupling, which narrows the ground state's gap by 0.12 eV. Unless it is said below, a deep level stays put while those edges move, so its depth changes by that edge's shift.", "The level (+2/0) takes more than one electron at once (negative U), and there the charge +1 lies 0.16 eV higher.", "At a charge of 0, it has 1 S at 1.98 Å, and one S atom has moved 0.7 Å away from it. At a charge of +2, it has 1 S at 2.02 Å and 1 Se at 2.22 Å. At a charge of +4, it has 1 S at 2.02 Å and 2 Se at 2.27 to 2.30 Å.", "These energies put the crystal 14 meV per atom above its competing phases of other formulas, which is within the functional's error, so it is taken as level with them, which narrows the chemical potentials' range or fixes them. From its element at 0 K, whatever else that would form, it costs 0.12 eV less.", "The following capture's numbers are only for information, and aren't settled, since the energy of one of its two charges isn't. At a charge of +4 the defect can capture an electron from the conduction-band bottom, which frees 0.84 eV. The atoms then move, by 6.7 amu^½ Å in mass-weighted distance, and give 0.39 eV to phonons, so the emission peaks at 0.45 eV. By the forces that set off that motion, the phonons' mean energy is 17 meV, and so the Huang–Rhys factor is 22. That makes the band 0.19 eV wide at half its height in the cold, and 0.34 eV at 300 K. The two states' parabolas cross 0.13 eV up, which is the classical barrier to capture without light. Any error in HSE06's gap passes into these energies. This capture is at the level (+4/+3), 0.78 eV above the valence-band top and 0.84 eV below the conduction-band bottom. That isn't among the levels above, since the state at a charge of +3 misses being stable by 0.30 eV where it comes nearest. In that state, with one unpaired electron and 43% of the atoms' spin on one S and one Se, it has 1 S at 2.03 Å and 1 Se at 2.20 Å.", "At a charge of +2 at least one starting structure didn't settle, or rearranged the whole cell, and is left out. The search stops at a charge of +4, though the defect has more electrons to lose. So a level may be missing, and the formation energy too high where the Fermi level is low.", "The charge +3 misses being stable by 0.30 eV. But its hole is taken to move with the valence-band top from r²SCAN to HSE06, which adds 0.24 eV, while those at +4 aren't, in much the same structure. So it may be stable, and its energy and levels aren't settled. Whether a charge more positive than +2 is stable isn't known, since that turns on an energy that this method can't give.", "These numbers aren't settled, and are only for information. With the Fermi level at the valence-band top, the formation energy came out at −1.15 eV at a charge of +4 and −0.37 eV at +3. Counted from the valence-band top, the runs put the level (+4/+2) at 0.48 eV.", "With the Fermi level less than 0.09 eV above the valence-band top its energy is below zero, so it would form until it had pushed the Fermi level back.", "The remaining notes are on the crystal's structure and ground state.", "Another structure of this formula, one from OQMD in space group Pmn2_1, lies 9 meV per atom below the crystal."], "on_the_method": {"known_error": "This sort of defect wasn't checked systematically, but donors' levels deeper than 0.1 eV were 0.4 eV from measured ones on average, and anion vacancies' 0.6 eV; formation energies were 0.5 eV off for Schottky and Frenkel pairs, nearly all in halides, and a like calculation of neutral oxygen vacancies was 0.8 eV off."}}, "run_times": {"this_property": ["Our DFT code, r²SCAN single point, 2 runs (3 atoms): 6 s (144 k-points) and 11 s (600 k-points) on 4 vCPUs (AMD EPYC).", "Our DFT code, r²SCAN single point with band energies, 3 runs (3 atoms, 144 k-points): from 6 s (bands at 35 k-points) to 8 s (bands at 127 k-points) on 4 vCPUs (AMD EPYC), summing to 20 s.", "Our DFT code, HSE06 single point with band energies (3 atoms, 243 k-points, bands at 5 k-points): 41 s on 16 vCPUs (Intel Xeon).", "Our DFT code, r²SCAN single point with band energies (3 atoms, 288 k-points, bands at 4 k-points): 4 s on 4 vCPUs (Intel Xeon).", "Our DFT code, r²SCAN DFPT Γ-point phonons, permittivity and Born charges with their ground state (3 atoms, 243 k-points, further k-points of its own for the field's response): 44 s on 4 vCPUs (Intel Xeon).", "pydefect, finite-size charge corrections, 23 runs: 1 to 3 s each on 4 vCPUs, summing to 44 s.", "Its runs, timed or not, include those on the perfect crystal, and any on an element, but not those behind its hull of competing phases."]}}